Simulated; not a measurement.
{"step": "CCHCHCHCHCC* + O* → CCHCHCCHCC* + OH*", "face": "Ru(10-15)", "about": "Part of a network of reactions for the thermal atomic layer deposition of Ru on itself. The slab was cut from the crystal at rev-vdW-DF2's lattice (a = 2.711, c = 4.276 Å), and is 7.2 Å thick, with its lowest 50% of atoms held. It has narrow (0001) terraces, between steps of both close-packed sorts. In rev-vdW-DF2's tests of this slab with Cl, CO and an adatom, a finer k-mesh than the energies' moved an energy of adsorption by up to 0.01 eV (0.6%), a wider cell (where the site was the same) by 0.01 eV (0.6%), and more held layers by 0.13 eV (7.0%), where the percentages are of those energies' mean size.", "method": "Plane-wave PAW DFT in our DFT code. rev-vdW-DF2 made the structures and vibrations, from starts that learned potentials proposed, and r²SCAN+rVV10, optB88-vdW and RPBE are single points on those structures. optB88-vdW is close kin to rev-vdW-DF2, so their agreement shows little, and RPBE has no dispersion, so it binds large fragments too weakly. A star marks what is adsorbed. Each fragment is alone in its cell on a clean face, where a film that grows is crowded and rough. Energies are electronic, with no zero-point energy unless they say so. The slab is Ru80, with its lowest 40 atoms held, in a cell of 1.35 nm² by 25 Å, with a dipole correction. Its k-mesh is 2×2 shifted for structures and 3×3 for energies, which are extrapolated from a Gaussian smearing of 0.2 eV. Each energy had a search for lower electronic states. rev-vdW-DF2's also tested for a magnet, and the other methods have spin only where it found one. Wavenumbers are with the slab held still, so by the reduced mass the stretch of a bond to one of its atoms is too low, by up to about half where that atom is much the lighter. Reactants and products are each at their lowest found, and apart, from runs that aren't among those timed here. Atoms count as bonded within 1.22 times the sum of their covalent radii plus 0.1 Å, and hollows of different stacking aren't told apart.", "search": "The learned potential PET-MAD began 18 scans and 40 guesses with the bonds half made, and refined the lowest, which it also tried at 24 other places. Another learned potential climbed from 32 copies of the lowest tops. A second search began from a low pose of CCHCHCHCHCC* that DFT had relaxed. DFT tried 2 of the lowest paths, and a lower one may exist. Moves between sites and conformers are taken to be faster than the step. One calculator jumped between all these structures, which is the likely cause of any warning on its trajectory's energy.", "known_errors": ["Against 15 barriers of small molecules on Ru, Rh, Ir and NiAl, derived from measurements (three are those of functionals that match molecular beams, one of them RPBE), the mean absolute error was 0.41 eV (46% of the mean size) in rev-vdW-DF2, 0.50 (55%) in r²SCAN+rVV10, 0.35 (39%) in optB88-vdW and 0.16 (18%) in RPBE. On average rev-vdW-DF2 put the 7 from the gas 0.56 eV (77%) too low, the 5 splittings on the surface 0.29 eV (31%) too low and the 3 recombinations 0.28 eV (22%) too high. In rev-vdW-DF2, 29 differences between them of over 0.2 eV (0.87 on average) were 58% off, and 86% had the right sign. So rev-vdW-DF2 missed our pass mark (0.2 eV and 25%, with differences under 50% off and 85% right in sign). RPBE met it. Trends between faces are barely tested. No measured case had a halogen, a precursor or a large ligand, or was on Mo or a silicide.", "A random 162 steps were searched again on PET-MAD alone, about three times as hard and from another seed. In rev-vdW-DF2 its top was over 0.1 eV lower (about 14% of a typical barrier) in 24, and that much higher in 11. Only 10 of the lower ones were converged saddles that lead to the products, and those were at most 0.5 eV lower.", "As a test of the program alone, VASP made r²SCAN+rVV10 single points on the same structures for 1099 steps of smaller fragments without spin. Its barriers differed from our DFT code's by a mean 0.004 eV (0.6% of their mean size), and by at most 0.03."], "outcome": "The top is a saddle that was converged on DFT's forces, with a negative curvature along its mode. DFT relaxations from its two sides gave the structures before and after it. Those could stop at 0.05 eV/Å, so either may be a shelf and no true minimum.", "top_above_the_reactants_eV": {"rev-vdW-DF2": 1.59, "r²SCAN+rVV10": 1.72, "optB88-vdW": 1.67, "RPBE": 2.0, "range": "0.41 eV, 23% of their mean size (0.13 eV without RPBE)"}, "reaction_energy_eV": {"rev-vdW-DF2": 0.01, "r²SCAN+rVV10": -0.05, "optB88-vdW": 0.09, "RPBE": 0.29, "range": "0.34 eV, 309% of their mean size (0.14 eV without RPBE)", "signs": "differ"}, "rates": {"about": "By transition-state theory, at kT/h over the highest in free energy of the top and the two sides, with no tunnelling, diffusion or count of equivalent paths. Where two fragments meet, a constant is per site, and is to be multiplied by both coverages. The adsorbate's atoms vibrate harmonically on a rigid slab, with imaginary modes and those under 50 cm⁻¹ raised to that, which understates the entropy of what is loosely bound.", "°C": [200, 300, 400], "forward": {"rev-vdW-DF2_zero_point_change_to_the_top_eV": -0.21, "rev-vdW-DF2_prefactor_over_the_top_at_300_°C_per_s": "2.1e+13", "log10_rate_constant_per_s": {"rev-vdW-DF2": [-1.5, 1.2, 3.1], "r²SCAN+rVV10": [-2.8, 0.1, 2.2], "optB88-vdW": [-2.3, 0.5, 2.5], "RPBE": [-5.8, -2.4, 0.0], "range": [4.3, 3.6, 3.1], "range_without_RPBE": [1.3, 1.1, 0.9]}}, "backward": {"rev-vdW-DF2_zero_point_change_to_the_top_eV": -0.16, "rev-vdW-DF2_prefactor_over_the_top_at_300_°C_per_s": "5.2e+12", "log10_rate_constant_per_s": {"rev-vdW-DF2": [-2.5, 0.2, 2.1], "r²SCAN+rVV10": [-4.5, -1.4, 0.7], "optB88-vdW": [-2.5, 0.2, 2.1], "RPBE": [-3.9, -0.9, 1.1], "range": [2.0, 1.6, 1.4], "range_without_RPBE": [2.0, 1.6, 1.4]}}}, "in_rev-vdW-DF2": {"apart": {"CCHCHCHCHCC*": "C to 3 Ru (×2); C to 2 Ru; C to 1 Ru (×4)", "O*": "O to 2 Ru", "CCHCHCCHCC*": "C to 3 Ru (×2); C to 2 Ru (×2); C to 1 Ru (×3)", "OH*": "O to 2 Ru"}, "along_the_path": {"before": {"eV_against_the_top_on_the_structures_mesh": -1.31, "parting_C5–H6_Å": 1.1, "forming_H6–O12_Å": 2.46, "bonded": "C to 4 Ru (×2); C to 2 Ru; C to 1 Ru (×4); O to 2 Ru"}, "top": {"eV_against_the_top_on_the_structures_mesh": 0.0, "parting_C5–H6_Å": 1.43, "forming_H6–O12_Å": 1.23, "bonded": "C to 4 Ru (×2); C to 2 Ru; C to 1 Ru (×3); O to 2 Ru"}, "after": {"eV_against_the_top_on_the_structures_mesh": -0.62, "parting_C5–H6_Å": 2.88, "forming_H6–O12_Å": 0.98, "bonded": "C to 4 Ru (×2); C to 2 Ru; C to 1 Ru (×3); O to 2 Ru"}}, "at_the_top": {"bonds_to_the_slab_Å": {"C1–Ru(s)": [2.12, 2.17, 2.24, 2.26], "C2–Ru(s)": [2.14, 2.2], "C5–Ru(s)": [2.11], "C7–Ru(s)": [2.42], "C9–Ru(s)": [2.33], "C11–Ru(s)": [2.14, 2.15, 2.2, 2.21], "O12–Ru(s)": [1.99, 2.03]}, "own_bonds_Å": {"C1–C2": 1.43, "C2–C3": 1.46, "C3–C5": 1.4, "C5–C7": 1.47, "C7–C9": 1.43, "C9–C11": 1.46, "H6–O12": 1.23}, "bader_charge_e": -2.2, "bader_charges_e": {"C1": -0.54, "C2": -0.26, "C3": -0.0, "C5": -0.29, "C7": -0.09, "C9": -0.09, "C11": -0.56, "O12": -0.93}, "work_function_eV": {"clean": 4.87, "with_it": 4.8}, "d_band_centre_of_the_bonded_atoms_when_clean_eV": -1.44, "largest_move_of_a_slab_atom_Å": 0.15, "wavenumbers_cm-1": "1477i 180 187 222 260 287 300 310 346 356 368 395 400 446 477 518 543 578 710 750 809 869 898 983 1026 1089 1177 1197 1262 1264 1328 1359 1422 2925 2992 3008", "structure_Å": "C1 0.00 0.00 0.16; C2 -1.20 0.67 0.54; C3 -1.31 1.89 1.32; H4 -0.46 2.14 1.99; C5 -2.39 2.77 1.17; H6 -3.71 2.31 1.50; C7 -2.51 4.20 1.46; H8 -3.28 4.46 2.19; C9 -1.72 5.32 1.05; H10 -1.91 6.24 1.63; C11 -0.60 5.37 0.11; O12 -4.93 2.21 1.49; Ru(s) -0.69 1.35 -1.49; Ru(s) -0.39 -1.37 -1.47; Ru(s) 1.58 1.59 -0.13; Ru(s) 1.80 -1.08 -0.11; Ru(s) -2.75 -0.20 -0.65; Ru(s) -3.07 2.48 -0.81; Ru(s) -3.34 5.15 -0.61; Ru(s) -1.26 6.73 -1.50; Ru(s) -0.96 4.03 -1.54; Ru(s) 0.93 6.94 -0.13; Ru(s) 1.23 4.29 -0.13; Ru(s) -5.02 0.82 0.06; Ru(s) -5.36 3.58 0.06"}}, "run_times": ["a search for a fragment's poses with the learned potential PET-MAD (91 atoms): 804 s on 16 vCPUs (Intel Xeon).", "a search for a step's saddles with the learned potential PET-MAD, 2 runs (92 atoms): 1,089 to 1,105 s each on 16 vCPUs (AMD EPYC).", "rev-vdW-DF2 search for a saddle and its ends in our DFT code, with the learned potential PET-MAD choosing the steps, 2 runs (92 atoms): 1,262 to 1,590 s each on 16 vCPUs (Intel Xeon).", "rev-vdW-DF2 relaxation of a slab in our DFT code (80 atoms): 45 s on 16 vCPUs (AMD EPYC).", "rev-vdW-DF2 single point on a slab in our DFT code, with a search for lower electronic states, 3 runs (80 to 92 atoms): 31 to 556 s each on 16 vCPUs (AMD EPYC).", "r²SCAN+rVV10 single point on a slab in our DFT code, with a search for lower electronic states, 2 runs (80 to 92 atoms): 170 to 757 s each on 16 vCPUs (AMD EPYC, Intel Xeon).", "optB88-vdW single point on a slab in our DFT code, with a search for lower electronic states, 2 runs (80 to 92 atoms): 45 to 225 s each on 16 vCPUs (AMD EPYC, Intel Xeon).", "RPBE single point on a slab in our DFT code, with a search for lower electronic states, 2 runs (80 to 92 atoms): 39 to 53 s each on 16 vCPUs (AMD EPYC).", "searches for saddles and their ends with a learned potential, and not DFT (92 atoms): 27 s on one shared H100.", "rev-vdW-DF2 force constants of an adsorbate by finite differences in our DFT code, 2 runs (92 atoms): 749 to 1,213 s each on 16 vCPUs (AMD EPYC, Intel Xeon)."]}